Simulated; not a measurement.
{"formula": "MnCoAs", "space_group": "P-62m", "property": "plasma frequency and Fermi velocity", "method": {"name": "r²SCAN", "program": "The DFT code and BoltzTraP2 26.3.1", "known_error": "In our tests on 28 metals, its plasma frequencies missed the measured ones by 13% in the median and were mostly too high, most of all in the magnets Fe and FeSn, at 1.7 and 2.6 times the measured."}, "notes": ["BoltzTraP2 interpolated the bands from 160 irreducible k-points. The sums over the Fermi surface are at 300 K, without spin–orbit coupling. The plasma frequency is Drude's, unscreened. All electrons are taken to have one mean free path λ, which isn't calculated. Correlations that make electrons heavier are left out.", "These are the figures of the magnetic order that is given, and can change much with that order.", "The remaining notes are on the crystal's structure and ground state.", "r²SCAN puts the magnetic metals Cr, Fe and Co too low in energy beside many of their compounds, so one that has been made can seem unstable, most of all where that element is among its competing phases.", "r²SCAN can give a metal moments that are too large, or that the real one lacks, and can choose the wrong order.", "r²SCAN's large moments on Mn made several metals' volumes over 5% too large in our tests."], "caution": "The crystal's structure or ground state is in some doubt; see the notes after the results.", "structure": {"cell": {"a": 6.107, "c": 3.663}, "sites": [["Mn", "3f", 0.4232, 0, 0], ["Co", "3g", 0.7538, 0, 0.5], ["As", "1a", 0, 0, 0], ["As", "2d", "1/3", "2/3", 0.5]], "relaxed_in": "r²SCAN", "starting_structure": "a calculated one from the Open Quantum Materials Database"}, "values": {"plasma_frequency_eV": 3.36, "rms_fermi_velocity_1e5_m_per_s": 3.55, "resistivity_times_mean_free_path_1e-16_ohm_m2": 16.9, "lowest_plasma_frequency_eV": 2.87, "highest_plasma_frequency_eV": 4.18, "resistivity_times_mean_free_path_along_best_axis_1e-16_ohm_m2": 10.2, "resistivity_times_mean_free_path_along_worst_axis_1e-16_ohm_m2": 25.1, "spin_polarisation_of_current_percent": 35}, "ground_state": {"method": "r²SCAN", "program": "dft", "energy_above_hull_meV_per_atom": 50, "magnetic_order": "ferromagnetic"}, "notes_on_the_results": {"notes": ["The plasma frequency is 2.87 eV in the ab plane and 4.18 along c, with a root mean square of 3.36.", "The resistivity times λ is 25.1 × 10⁻¹⁶ Ω m² in the ab plane and 10.2 along c, with a harmonic mean of 16.9.", "The mean plasma frequency is 2.76 eV for the majority spin and 1.92 eV for the minority spin, which add in squares. In these sums the two spins have 0.21 and 0.24 states per eV and atom, with root-mean-square velocities of 4.23 and 2.80 × 10⁵ m/s. With one relaxation time, the current's spin polarisation is 35%, in favour of the majority spin.", "The remaining notes are on the crystal's structure and ground state.", "The crystal lies 50 meV per atom above another structure of this formula, one built by analogy in space group P4/nmm.", "Another structure of this formula, one from the Materials Project in space group Pnma, lies 13 meV per atom below the crystal."]}, "run_times": {"this_property": ["r²SCAN single point with band energies, 3 runs (9 atoms, 896 k-points, spin-polarised): from 24 s (bands at 70 k-points) to 1.7 min (bands at 320 k-points) on 16 vCPUs, summing to 2.6 min.", "BoltzTraP2, band interpolation and Boltzmann transport, 2 runs (9 atoms): 5 s (11 bands, 70 irreducible k-points) and 6 s (12 bands, 160 irreducible k-points) on 4 vCPUs (AMD EPYC).", "Together these used 43 vCPU-minutes."]}}